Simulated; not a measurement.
{"formula": "Mn3B7O13Cl", "space_group": "F-43c", "property": "lattice thermal conductivity", "of": {"temperature_K": 300}, "method": {"name": "harmonic phonons by finite displacements in r²SCAN+U", "program": "Our DFT code for the forces and phonopy 4.13 for the interpolation, with our own scripts for the force constants and sums", "known_error": "In our tests of r²SCAN, 11 of 136 crystals with a measured structure had an imaginary mode, and in 7 crystals whose lowest mode was at 20i to 73i cm⁻¹, VASP's lay within 9 cm⁻¹ of it."}, "notes": ["Its magnetic state has less symmetry than its space group, as has any distortion that comes with it, which can split modes, and where it makes two kinds of one named point, the softer is listed.", "The remaining notes are on the crystal's structure and ground state.", "In our tests on oxides of divalent Mn or Ni, the gap in r²SCAN with a U was mostly too narrow, by up to 1.8 eV.", "r²SCAN+U can choose the wrong magnetic order, or give one to a crystal that really has none."], "caution": "Some of these results are doubtful; see the notes after them.", "values": {"conductivity_W_per_m_K": null}, "structure": {"cell": {"a": 12.251}, "sites": [["Mn", "24c", 0, 0.25, 0.25], ["B", "24d", 0.25, 0, 0], ["B", "32e", 0.0797, 0.0797, 0.0797], ["O", "8a", 0, 0, 0], ["O", "96h", 0.0218, 0.0945, 0.18], ["Cl", "8b", 0.25, 0.25, 0.25]], "relaxed_in": "r²SCAN+U (U = 1.7 eV on Mn)", "starting_structure": "a calculated one from the Materials Cloud three-dimensional crystals database, as copied in the data set Massive Atomic Diversity"}, "ground_state": {"method": "r²SCAN+U", "program": "our DFT code", "energy_above_hull_meV_per_atom": 14, "magnetic_order": "antiferromagnetic"}, "notes_on_the_results": {"notes": ["No conductivity was calculated, since the Boltzmann equation needs every phonon to be real.", "There are imaginary modes at 4 of the 4 wavevectors that were calculated. The lowest calculated mode is 92i cm⁻¹ at Γ. It has 71% of its kinetic energy on Mn and 25% on Cl. Cl moves furthest. So the crystal would distort at 0 K, unless zero-point motion prevents it. Heat can make such a structure stable, which harmonic phonons can't show.", "The remaining notes are on the crystal's structure and ground state.", "The crystal lies 14 meV per atom above another structure of this formula, one from the Materials Project in space group Pca2_1.", "In rougher runs, whose k-points may differ, another magnetic order lies only 1.6 meV per Mn above the one that is given, and has a gap in r²SCAN+U that is about 0.4 eV narrower."]}, "run_times": {"this_property": ["Our DFT code, r²SCAN+U single point, 219 runs (spin-polarised): from 20 s (48 atoms, 32 k-points) to 97 s (96 atoms, 16 k-points) on 16 vCPUs, summing to 3.6 h.", "Our DFT code, PBEsol+U single point, 2 runs (48 atoms, spin-polarised): 9 s (3×3×3 k-mesh) and 31 s (108 k-points) on 16 vCPUs (AMD EPYC).", "Our DFT code, PBEsol+U relaxation (48 atoms, 3×3×3 k-mesh, spin-polarised, 12 steps): 55 s on 16 vCPUs (AMD EPYC).", "Our DFT code, PBEsol+U single point with band energies, 2 runs (48 atoms, 108 k-points, spin-polarised): 59 s (bands at 25 k-points) and 81 s (bands at 43 k-points) on 16 vCPUs (AMD EPYC).", "Our DFT code, PBEsol+U DFPT permittivity and Born charges with their ground state (48 atoms, 3×3×3 k-mesh, further k-points of its own for the field's response, spin-polarised): 75 s on 16 vCPUs (AMD EPYC).", "phonopy, phonon spectrum and thermal properties from given force constants (48 atoms): 20 s on 4 vCPUs (AMD EPYC).", "phonopy, phonon density of states from given force constants (48 atoms): 11 s on 4 vCPUs (AMD EPYC).", "Together these used 59 vCPU-hours."]}}